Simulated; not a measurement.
{"formula": "BaMn2As2", "space_group": "I4/mmm", "property": "surface energy and band edges", "of": {"face": "(1 0 1)", "termination": "As, with Mn at 0.43 Å beneath it as cut"}, "method": {"name": "r²SCAN on a slab, with HSE06 for the band edges that are marked so", "program": "dft", "known_error": "Magnets with a gap are untested, and on ten faces of other crystals ionisation energies were on average 0.8 eV too low in r²SCAN and 0.4 eV off in HSE06, and up to 1.7 and 1.1 too low."}, "notes": ["The slab was started in the crystal's magnetic order, and no other was tried at the face.", "The moments are sizes, for each element's outermost atoms, however deep those lie. Each is within a sphere whose radius is about 0.4 of its atom's shortest bond, so a change in that bond at the face changes the value by that alone.", "The cut breaks 13.6 Ba–As (3.50 Å), 6.8 Mn–As (2.55 Å) and 6.8 Mn–Mn (2.94 Å) bonds per nm², for the two new faces together.", "The slab's atoms weren't shaken in DFT, so any distortion that orders the orbitals at the face may have been missed. In our tests with a U on six faces whose ions have a choice of orbitals, shaking lowered two surface energies, by 12 and 23%.", "The slab is bare and stoichiometric. A learned potential (PET-OMat) chose its cut and starting positions, from which r²SCAN relaxed it, with its middle held. A reconstruction may have been missed.", "The remaining notes are on the crystal's structure and ground state.", "r²SCAN can choose the wrong magnetic order, or give one to a crystal that really has none."], "caution": "The crystal's structure or ground state is in some doubt; see the notes after the results.", "values": {"surface_energy_J_per_m2": 0.88, "ionisation_energy_eV": 4.54, "electron_affinity_eV": 3.95, "ionisation_energy_hse06_eV": 4.94, "electron_affinity_hse06_eV": 3.89, "gap_at_face_eV": 0.59, "tensile_surface_stress_averaged_over_directions_N_per_m": -0.2, "outer_atoms_move_out_from_slab_middle_A": {"As": -0.07}, "moment_within_spheres_of_topmost_atoms_μB": {"Mn": 4.02}, "their_moment_within_spheres_in_the_crystal_μB": {"Mn": 3.94}}, "structure": {"cell": {"a": 4.162, "c": 13.491}, "sites": [["Ba", "2a", 0, 0, 0], ["Mn", "4d", 0, 0.5, 0.25], ["As", "4e", 0, 0, 0.3593]], "relaxed_in": "r²SCAN", "starting_structure": "a calculated one from the Materials Project", "slab": {"atoms": 30, "thickness_A": 23.9, "surface_cell": {"a": 4.16, "b": 7.36, "gamma": 106.4}}}, "ground_state": {"method": "r²SCAN", "program": "dft", "energy_above_hull_meV_per_atom": 0, "magnetic_order": "antiferromagnetic"}, "notes_on_the_results": {"notes": ["Another cut of this face gives 0.88 J/m².", "The remaining notes are on the crystal's structure and ground state.", "Without a U, the gap in r²SCAN of a compound with moments on an open d shell can be several times too narrow."]}, "run_times": {"this_property": ["The learned potential PET-OMat, first guess at the structure, which DFT may not use (5 atoms): 11 s on 4 vCPUs (AMD EPYC).", "The learned potential PET-OMat, screening and relaxations of candidate slabs, 3 runs (at most 96 atoms): from 32 s (1 face) to 1.8 min (12 faces) on 16 vCPUs, summing to 3.0 min.", "r²SCAN relaxation in a fixed cell, 8 runs (spin-polarised, cell with vacuum): from 36 s (20 atoms, 16 k-points, 5 steps) to 2.7 min (60 atoms, 9 k-points, 4 steps) on 16 vCPUs (AMD EPYC), summing to 11 min.", "r²SCAN single point, 6 runs (spin-polarised): from 27 s (10 atoms, 5×5×5 k-mesh) to 58 s (20 atoms, 8 k-points, cell with vacuum) on 4 vCPUs (AMD EPYC), summing to 4.0 min.", "r²SCAN single point, 10 runs (spin-polarised): from 19 s (10 atoms, 144 k-points) to 3.0 min (60 atoms, 16 k-points, cell with vacuum) on 16 vCPUs (AMD EPYC), summing to 10 min.", "r²SCAN single point with band energies, 4 runs (spin-polarised, cell with vacuum): from 80 s (30 atoms, 25 k-points, bands at 28 k-points) to 6.1 min (60 atoms, 16 k-points, bands at 20 k-points) on 16 vCPUs (AMD EPYC), summing to 12 min.", "r²SCAN single point with band energies, 2 runs (5 atoms, bands at 1 k-point, spin-polarised): 12 s (75 k-points) and 15 s (147 k-points) on 4 vCPUs (AMD EPYC).", "HSE06 single point with band energies, 2 runs (5 atoms, 75 k-points, bands at 2 k-points, spin-polarised): 31 s each on 16 vCPUs (AMD EPYC).", "HSE06 single point, 4 runs (spin-polarised): from 39 s (5 atoms, 75 k-points) to 39 min (20 atoms, 16 k-points, cell with vacuum) on 16 vCPUs (AMD EPYC), summing to 92 min.", "HSE06 single point (40 atoms, 6 k-points, spin-polarised, cell with vacuum): 59 min on 32 vCPUs (AMD EPYC).", "Together these used 66 vCPU-hours.", "These runs were for 4 cuts of its faces together."]}}